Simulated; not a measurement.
{"formula": "C14H14OSe", "space_group": "P-1", "property": "band gap under pressure", "method": {"name": "r²SCAN+rVV10, from cells of slightly less and more volume with the shape and atoms relaxed, at 0 K", "program": "dft", "known_error": "In our tests of r²SCAN on nine mostly stiff crystals without moments, the gap's dE/d ln V was on average 1.0 eV from the measured one and its dE/dP 7 meV per GPa, though a soft crystal's error per GPa can be many times that."}, "notes": ["Its molecules, chains or layers are only weakly bound to one another, so the modulus, and any slope per GPa, is rough.", "The remaining notes are on the crystal's structure and ground state.", "In a crystal of molecules, the gap in r²SCAN+rVV10 was typically 35 to 45% narrower than by G₀W₀ in our tests."], "values": {"gap_slope_with_pressure_meV_per_GPa": -107, "gap_slope_with_log_volume_eV": 1.23, "least_direct_gap_slope_with_log_volume_eV": 1.03, "hydrostatic_bulk_modulus_GPa": 11.6}, "structure": {"cell": {"a": 7.071, "b": 7.818, "c": 10.988, "alpha": 84.32, "beta": 72.65, "gamma": 85.31}, "sites": [["C", "2i", -0.0059, 0.3685, 0.3039], ["C", "2i", -0.0015, 0.683, 0.2359], ["C", "2i", 0.0696, 0.2203, 0.3604], ["C", "2i", 0.0747, 0.5275, 0.3017], ["C", "2i", 0.1715, 0.643, 0.7536], ["C", "2i", 0.2179, 0.2297, 0.419], ["C", "2i", 0.2244, 0.5347, 0.3607], ["C", "2i", 0.2309, 0.1226, 0.0315], ["C", "2i", 0.2801, 0.0046, 0.9386], ["C", "2i", 0.2939, 0.3872, 0.4193], ["C", "2i", 0.3174, 0.2808, 0.0048], ["C", "2i", 0.414, 0.0446, 0.8198], ["C", "2i", 0.451, 0.3226, 0.886], ["C", "2i", 0.5021, 0.7957, 0.2065], ["H", "2i", 0.0261, 0.3474, 0.8529], ["H", "2i", 0.0775, 0.9727, 0.3787], ["H", "2i", 0.1, 0.7867, 0.2138], ["H", "2i", 0.1212, 0.6201, 0.858], ["H", "2i", 0.1449, 0.2676, 0.7042], ["H", "2i", 0.1267, 0.0909, 0.1242], ["H", "2i", 0.2329, 0.7693, 0.73], ["H", "2i", 0.2148, 0.8803, 0.9589], ["H", "2i", 0.2699, 0.1148, 0.4661], ["H", "2i", 0.2902, 0.5454, 0.719], ["H", "2i", 0.28, 0.3727, 0.0773], ["H", "2i", 0.4071, 0.3946, 0.4665], ["H", "2i", 0.4538, 0.9514, 0.7481], ["H", "2i", 0.4843, 0.5528, 0.1351], ["O", "2i", 0.0088, 0.9317, 0.6427], ["Se", "2i", 0.3297, 0.747, 0.3766]], "relaxed_in": "r²SCAN+rVV10", "starting_structure": "a measured one from the Crystallography Open Database"}, "ground_state": {"method": "r²SCAN+rVV10", "program": "dft", "energy_above_hull_meV_per_atom": 158, "band_gap_eV": 3.63, "magnetic_order": "none"}, "notes_on_the_results": {"notes": ["With 2% less and more volume (steps of 0.02 in ln V), and the shape and atoms relaxed, the pressure changes by +0.25 and −0.21 GPa, which is a bulk modulus of 11.6 GPa. Each 1% of volume changes a by 0.39%, b by 0.20% and c by 0.50%, and the angles too.", "The r²SCAN+rVV10 gap changes by −26 meV when squeezed and by +23 meV when stretched, so dE/d ln V is 1.23 eV and dE/dP is −106.7 meV per GPa.", "The least direct gap changes by −21 meV when squeezed and by +20 meV when stretched, so its dE/d ln V is 1.03 eV and its dE/dP is −88.9 meV per GPa."]}, "run_times": {"this_property": ["r²SCAN+rVV10 relaxation in a fixed cell, 11 runs (60 atoms, 84 k-points): from 48 s (1 step) to 4.2 min (11 steps) on 16 vCPUs (Intel Xeon), summing to 25 min.", "r²SCAN+rVV10 single point with band energies, 3 runs (60 atoms, 18 k-points): from 19 s (bands at 39 k-points) to 59 s (bands at 82 k-points) on 16 vCPUs (Intel Xeon), summing to 98 s.", "Together these used 7.1 vCPU-hours."]}}